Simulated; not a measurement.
{"formula": "NbFeIrPt", "space_group": "I-4m2", "property": "magnetocrystalline anisotropy and orbital moments", "method": {"name": "r²SCAN with spin–orbit coupling, in the projected form, by second variation, summed by tetrahedra", "program": "dft", "known_error": "On 20 ferromagnetic metals in our tests, given their measured structures and orders, it had the measured easy direction for 16 and the anisotropy constant within a factor of two for 10, but another order can reverse its sign. r²SCAN has no unique form for spins that can tilt. On 60 random magnets with small cells, in the DFT code but with smearing, older PAW data and coarser k-meshes, the spin–orbit part in its multicollinear form, which we trust less, differed from the projected form's by a median of 21%, and had the other sign for 6. In the projected form, second variation came within 10% of self-consistent runs for 56 of the 58 of those that had both."}, "notes": ["The anisotropy is for 0 K, and includes the dipolar energy. We haven't tested the orbital moments against measurements.", "The remaining notes are on the crystal's structure and ground state.", "r²SCAN puts the magnetic metals Cr, Fe and Co too low in energy beside many of their compounds, so one that has been made can seem unstable, most of all where that element is among its competing phases.", "r²SCAN can give a metal moments that are too large, or that the real one lacks, and can choose the wrong order."], "caution": "Some of these results are doubtful; see the notes after them.", "values": {"anisotropy_constant_MJ_per_m3": 0.021, "anisotropy_energy_meV_per_magnetic_atom": 0.0076, "easy_axis": "c", "direction_is_clear_of_the_k_point_error": false, "spin_magnetisation_T": 0.56, "orbital_moments_μB": {"spins along c": {"Nb": 0.013, "Fe": 0.063, "Ir": 0.027, "Pt": 0.01}, "spins along a": {"Nb": -0.01, "Fe": 0.063, "Ir": 0.036, "Pt": 0.016}}}, "structure": {"cell": {"a": 3.926, "c": 7.665}, "sites": [["Nb", "2a", 0, 0, 0], ["Fe", "2b", 0, 0, 0.5], ["Ir", "2c", 0, 0.5, 0.25], ["Pt", "2d", 0, 0.5, 0.75]], "relaxed_in": "r²SCAN", "starting_structure": "a calculated one from the Alexandria database"}, "ground_state": {"method": "r²SCAN", "program": "dft", "energy_above_hull_meV_per_atom": 9, "magnetic_order": "ferromagnetic"}, "notes_on_the_results": {"notes": ["Spin–orbit coupling is added to the collinear state by second variation. In r²SCAN the spin moments within atomic spheres are Nb −0.24, Fe 3.00, Ir 0.20, Pt 0.07 μB.", "The easy axis comes out as c. Spins at right angles to it, along a, cost 0.008 meV per magnetic atom more, so K = 0.021 MJ/m³, to within about 0.166 from the k-points and how they are summed. K is too near its error, so which direction is easier isn't settled.", "In meV per magnetic atom, the energy along a less that along c is made of +0.015 from spin–orbit coupling in second variation with smearing, −0.015 from removing the smearing and +0.007 from the dipolar fields between the atoms (without a sample's shape). Half the change in each element's spin–orbit energy is Nb +0.023, Fe +0.269, Ir +0.149, Pt −0.477. That splits what two elements cause together equally between them, and would add up to the first part if second order were exact. The shares leave out what removing the smearing adds, so they are at best a rough guide to which element causes the anisotropy.", "Orbital moments are means over a site's atoms, projected on orthogonalised (Löwdin) atomic orbitals, in second variation, and positive where parallel to the atom's spin.", "The anisotropy field 2|K|/M would be 0.093 T and the hardness 0.29, but no field, magnetic hardness or energy product is given as a value, since K's sign isn't settled.", "The elements' parts nearly cancel, so second variation may be far off a self-consistent result.", "The dipolar part is summed over the spin density of the run without spin–orbit coupling. It leaves out each atom's field on itself, taking an atom to be all the points that lie nearest to it. With touching spheres as the atoms, it would be +0.008 meV per magnetic atom, in place of +0.007.", "In its projected form, r²SCAN sees the spin density only along the direction that is being tested, so a tilt of the spins away from that direction has no exchange field.", "By the DFT code's own check, second variation's spin–orbit part may be off even in sign, through terms of higher order in the coupling or too coarse a k-mesh.", "The finest k-mesh has 16,200 points. The directions' energies are summed on it by tetrahedra, which have no smearing but converge more slowly with the k-mesh. The density, the spin and orbital moments and the elements' shares have a Gaussian smearing of 0.1 eV. The PAW data and the cutoff, of 627 eV, are the defaults of the DFT code."]}, "run_times": {"this_property": ["r²SCAN single point (4 atoms, 600 k-points, spin-polarised): 37 s on 4 vCPUs (Intel Xeon).", "NumPy and SciPy, dipolar sum over the spin density: 4 s on 4 vCPUs (Intel Xeon).", "r²SCAN single point with force-theorem magnetic anisotropy, continued from the converged state, 2 runs (4 atoms, 600 k-points, spin-polarised): 4.7 min (4,800-point k-mesh for the non-self-consistent bands) and 9.3 min (16,200-point k-mesh for the non-self-consistent bands) on 4 vCPUs (Intel Xeon).", "Together these used 59 vCPU-minutes."]}}